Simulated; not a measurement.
{"formula": "Cs3HoEr2Te6", "space_group": "C2/m", "property": "refractive index and optical absorption", "method": {"name": "r²SCAN+rVV10 by independent particles, moved to HSE06's gap, without excitons, local fields, phonons or spin–orbit coupling", "program": "our DFT code", "known_error": "We have no test with 4f electrons held in the core, and in our tests on 54 other crystals with direct gaps over 1.2 eV, it missed the refractive index measured below the gap by 3% on average."}, "notes": ["If p, d or f levels of Te form a band edge, spin–orbit coupling mixes them, which can brighten a weak or forbidden transition, though not one that parity forbids. The 4f electrons of Ho and Er are held in the core, so every transition from or to them is missing, and the real crystal can absorb light below these onsets.", "The onsets share the error of HSE06's gap. In our tests on six semiconductors with 4f electrons in the core, HSE06's gap was narrower than the measured one, mostly an edge of absorption, by 0.35 eV on average and by up to 0.6.", "Coordinates of k are in the reciprocal axes of the conventional cell.", "The remaining notes are on the crystal's structure and ground state.", "Ho and Er are calculated as trivalent, with their 4f electrons held in the core, so those moments and levels are left out. Their PAW files are pslibrary's, regenerated with an added f projector that was set by agreement with VASP.", "The gap in r²SCAN+rVV10 is typically 20 to 30% too narrow, by our tests.", "With spin–orbit coupling a gap in r²SCAN+rVV10 is usually too narrow, so it needn't be nearer the real one than the gap without.", "The ground state's values with spin–orbit coupling are our DFT code's without it, plus the changes that VASP finds in r²SCAN, since our DFT code can't add it with our PAW files that hold 4f electrons in the core."], "caution": "Some of these results are doubtful; see the notes after them.", "structure": {"cell": {"a": 7.73, "b": 13.389, "c": 9.215, "beta": 106.24}, "sites": [["Cs", "2a", 0, 0, 0], ["Cs", "4g", 0, 0.3337, 0], ["Ho", "2d", 0, 0.5, 0.5], ["Er", "4h", 0, 0.1667, 0.5], ["Te", "4i", 0.2289, 0, 0.6897], ["Te", "8j", 0.2305, 0.3329, 0.6899]], "relaxed_in": "r²SCAN+rVV10", "starting_structure": "a calculated one from the Alexandria database"}, "values": {"refractive_index_at_long_wavelengths": 2.47, "electronic_permittivity": 6.1, "refractive_index_at_589_nm": 2.74, "refractive_index_at_589_nm_by_polarisation": {"perpendicular to the ab plane": 2.61, "along a": 2.8, "along b": 2.8}, "birefringence_at_long_wavelengths": 0.102, "birefringence_at_589_nm": 0.187, "abbe_number": null, "onset_of_direct_absorption_at_1_per_μm_eV": 2.86, "onset_above_band_gap_eV": 0.96, "onset_of_direct_absorption_at_10_per_μm_eV": 2.95, "direct_absorption_at_589_nm_per_μm": 0, "efficiency_of_an_ideal_solar_cell_0.5_μm_thick_by_direct_absorption_percent": 4.0}, "ground_state": {"method": "r²SCAN+rVV10", "program": "our DFT code", "energy_above_hull_meV_per_atom": 0, "magnetic_order_without_4f_moments": "none"}, "notes_on_the_results": {"notes": ["Every transition is moved up by 0.43 eV, which makes the least direct gap 2.58 eV, as in HSE06. The band gap in HSE06 is 1.90 eV, and without phonons nothing is absorbed between the two.", "The transition across r²SCAN+rVV10's least direct gap, at a point near k = (0.51, 0.29, −0.45), is forbidden or nearly so: its Kane energy 2|p|²/m is under 0.01 eV. The first transition at that point whose mean Kane energy is 1 eV or more lies 0.41 eV higher.", "The polarisations' onsets lie close together: their spread, from where one reaches 1 per μm to where all do, is 0.01 eV.", "Up to 10 eV, the mean ε₂, smoothed by 0.1 eV, has peaks of 9.9 at 3.3 eV, 8.5 at 5.4 eV and 8.7 at 6.4 eV.", "The mean index rises by 0.3172 from 656 to 486 nm, for an Abbe number of 5.5, which doesn't count, since the crystal absorbs at or near those wavelengths.", "Sunlight (AM1.5G) offers 17.1 mA/cm² above the band gap of 1.90 eV, of which a film 500 nm thick on a mirror, with no reflection at its front, absorbs 2.8 by direct transitions. With only the radiative loss of a perfect absorber with that gap, a film's efficiency would be 4.0%. With so indirect a gap a real film also absorbs with a phonon's help, as silicon does, and could be far more efficient.", "Spin–orbit coupling, which is left out, narrows the least direct gap by an estimated 0.19 eV, and may move the onsets by as much. A solar cell's efficiency could be far from this one.", "The remaining notes are on the crystal's structure and ground state.", "The ground state's band edges weren't searched for again with spin–orbit coupling, so its gap with that may be too wide."]}, "run_times": {"this_property": ["Our DFT code, HSE06 single point with band energies (12 atoms, 3×3×3 k-mesh, bands at 6 k-points): 5.3 min on 16 vCPUs (Intel Xeon).", "Our DFT code, r²SCAN+rVV10 single point with independent-particle optics (12 atoms, 45 k-points, 170 bands, k·p interpolation between the k-points): 7.1 min on 4 vCPUs (Intel Xeon).", "Our DFT code, r²SCAN+rVV10 single point with independent-particle optics (12 atoms, 45 k-points, 1 k-point for the optics, 41 empty bands): 2.0 min on 4 vCPUs (Intel Xeon).", "Together these used 2.0 vCPU-hours."]}}